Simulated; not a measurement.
{"formula": "Ca2La4Ti5O18", "space_group": "R-3m", "property": "orbital make-up of the electronic states", "method": {"name": "r²SCAN, with Löwdin's projections of the states", "program": "our DFT code", "known_error": "In our tests on 61 crystals, our DFT code and VASP agreed within 0.05 eV on a centre and 1 point on a share nine times in ten, but another choice of orbitals often changes a share by 10 to 60% of itself, and typically moves a centre by 0.1 eV, or by 0.3 for an early metal's d and 0.7 for a metal's p."}, "notes": ["Our DFT code projects the states on free atoms' orbitals, made orthogonal by Löwdin's method, and our own script averages over energy, so counts and shares are approximate.", "A shell's centre is the mean energy of the middle 80% of its filled states, over all its element's atoms, and its marks are the means around their 10% and 90% points. Its count includes its share of the bonds, so a formally empty shell has one too.", "What a shell has below the lowest energy that is counted, as in the 2s bands of N, O and F, is left out, so its count can be short.", "Energies are from the valence-band top, and states are counted down to −12 eV. A shell may have gaps between its marks, so its centre is a mean and needn't be a level. Weight in a distant band can pull a mark far out, and the centre too.", "The shares of the highest filled and the lowest empty state are means over any states that are degenerate with them. Those within 0.3 eV can differ, since a flatter band nearby can outweigh that state.", "The rest of the states lies in shells that aren't named, such as most elements' outer s, or in no orbital, as between the atoms. Most metals' empty p shells aren't projected on, so their neighbours' counts and shares take in part of that weight.", "The empty d shell of Ca is projected on for the shares, and not for the counts.", "The d shells of Ca and La are wide enough to take in part of the neighbours' states, so their weight in the filled states can be too high.", "The f shell of La is empty in the free atom, so its count is mixed in from other states, and its weight in the filled states depends much on the projection.", "The remaining notes are on the crystal's structure and ground state.", "The gap in r²SCAN is typically 20 to 30% too narrow, by our tests."], "values": {"filled_shells": {"La 5d": {"electrons_per_atom": 1.1, "centre_eV": -2.75, "lower_mark_eV": -4.1, "upper_mark_eV": -1.0}, "La 4f": {"electrons_per_atom": 0.2, "centre_eV": -1.73, "lower_mark_eV": -3.5, "upper_mark_eV": -0.5}, "Ti 3d": {"electrons_per_atom": 2.0, "centre_eV": -3.31, "lower_mark_eV": -4.3, "upper_mark_eV": -1.5}, "O 2p": {"electrons_per_atom": 4.9, "centre_eV": -2.19, "lower_mark_eV": -4.0, "upper_mark_eV": -0.6}}, "shares_within_0.3_eV_of_the_valence_band_top_percent": {"O 2p": 96, "La 5d": 1, "La 4f": 1, "Ca 3d": 1, "the rest": 1}, "shares_within_0.3_eV_of_the_conduction_band_bottom_percent": {"Ti 3d": 86, "O 2p": 8, "La 5d": 2, "La 4f": 2, "Ca 3d": 2, "the rest": 1}, "shares_of_the_highest_filled_state_percent": {"O 2p": 98, "La 4f": 2, "the rest": 1}, "shares_of_the_lowest_empty_state_percent": {"Ti 3d": 87, "O 2p": 5, "Ca 3d": 3, "La 5d": 2, "La 4f": 1, "the rest": 2}}, "structure": {"cell": {"a": 5.491, "c": 39.697}, "sites": [["Ca", "6c", 0, 0, 0.3635], ["La", "6c", 0, 0, 0.0872], ["La", "6c", 0, 0, 0.1881], ["Ti", "3a", 0, 0, 0], ["Ti", "6c", 0, 0, 0.2775], ["Ti", "6c", 0, 0, 0.4498], ["O", "18h", 0.1606, 0.8394, 0.1379], ["O", "18h", 0.1665, 0.8335, 0.4169], ["O", "18h", 0.1656, 0.8344, 0.9718]], "relaxed_in": "r²SCAN", "starting_structure": "a calculated one from the Materials Project"}, "ground_state": {"method": "r²SCAN", "program": "our DFT code", "energy_above_hull_meV_per_atom": 54, "magnetic_order": "none"}, "run_times": {"this_property": ["Our DFT code, r²SCAN single point with density of states, 2 runs (29 atoms, 6×6×6 k-mesh, 12×12×12 k-mesh for the density of states): 74 to 75 s each on 16 vCPUs (AMD EPYC).", "Of these, the runs added for the analysis of the shells (methods run: r²SCAN) used 20 vCPU-minutes.", "Of these, the runs added for the analysis of the band edges (methods run: r²SCAN) used 20 vCPU-minutes.", "A calculation may also rest on runs that weren't added for it."]}}